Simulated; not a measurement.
{"material": "P2₁/c La₂Si₂O₇(011) on monolayer MoS₂", "what": "A dielectric film's permittivity, and the inverse capacitance of its ideal interface, calculated in r²SCAN+rVV10", "check_against_measurements": "The interface capacitance from this method failed its check against measurements, so it is only an ideal, abrupt interface's and shouldn't be taken for a real device's. On six measured capacitors it did worse than guessing, being about 60 m²/F too low for two of amorphous Al₂O₃, for which sapphire stood in, and from 7 too low to 9 too high for the others. The permittivities were far better than guessing, but also missed the bars that were set beforehand: the static one through a few crystals with soft modes, and the electronic one narrowly.", "cell": {"method": "Both lattices are from r²SCAN+rVV10 in VASP, and the channel is strained to fit the film. This is the pair's smallest fit, whose faces needn't be those that would grow. The learned potential PET-MAD, with D3's dispersion, relaxed 32 placings and chose the endings and how the two lie, on a thicker channel that was then cut to one layer. r²SCAN+rVV10 in our DFT code then relaxed the stack to 0.01 eV/Å, within any symmetry that it nearly had, and with the channel's furthest plane of atoms held where that potential left it. The DFT runs have no spin. It wasn't searched for unstable modes, and nothing tests whether the two would react.", "film": {"bulk_lattice_lengths_A": [5.424, 8.746, 14.177], "atoms": 132, "thickness_between_outer_atoms_A": 20.9, "plane_at_the_interface_before_relaxing": "2 La"}, "channel": {"bulk_lattice_lengths_A": [3.175, 3.175, 12.402], "atoms": 30, "thickness_between_outer_atoms_A": 3.2, "plane_at_the_interface_before_relaxing": "10 S", "strain_in_the_plane": "−0.5% and −1.5%"}, "shortest_distance_across": "3.00 Å, from the channel's S to the film's O"}, "warnings": ["The film meets the channel with a bare cut of its crystal, whose atoms lack neighbours. A real, passivated face may lie further off, and each Å of vacuum adds 11.3 m²/F."], "with_frozen_ions": {"method": "r²SCAN+rVV10, with electrons and then holes drawn in by a charged sheet over the film. The ions are frozen.", "program": "our DFT code", "no_value": "The gate changed the filling of the film's own levels by more than our limit, which is 2% of the added carriers, with both electrons and holes. That says nothing of a real stack's leakage, since this functional's gaps are too narrow and the levels may belong to the film's cut faces."}, "bulk_crystal": {"method": "The dielectric response of the film's bulk crystal in r²SCAN+rVV10, along the film's normal, at 0 K and in a fixed cell", "program": "our DFT code", "known_error": "Against measurements, the electronic value was 5% too high on average (41 crystals). The static one was a median of 5% off (43), but up to 60% too high where a mode is soft, and over three times too high in rutile.", "warnings": ["Some of these results are doubtful; see the notes after them."], "pressure_at_this_lattice_GPa": -0.1, "static_permittivity": 11.3, "electronic_permittivity": 3.26, "notes_on_the_results": {"warnings": ["The static dielectric tensor may be off by 0.1% because a polar mode is soft. Rerun with .accuracy('high') and without any SCF tolerance, then compare the two tensors."]}}, "structure": {"about": "As relaxed above. The first 132 atoms are the film's.", "cell_in_the_plane_A": [[5.424, 0.0], [-0.094, 15.782]], "symbols": "La La O O O O O La O Si O O Si O Si Si O O O La O O O O La O O O Si Si O Si O O Si O La O O O O O La La La La O O O O O La O Si O O Si O Si Si O O O La O O O O La O O O Si Si O Si O O Si O La O O O O O La La La La O O O O O La O Si O O Si O Si Si O O O La O O O O La O O O Si Si O Si O O Si O La O O O O O La La S Mo S S Mo S S Mo S S Mo S S Mo S S Mo S S Mo S S Mo S S Mo S S Mo S", "positions_A": "4.26 8.87 32.83; 4.31 2.82 32.66; 2.68 10.52 32.66; 0.03 10.82 32.43; 1.30 2.56 32.60; 4.04 0.81 32.02; 0.63 7.63 32.32; 3.97 12.70 31.63; 2.89 4.37 31.55; 1.44 10.72 31.61; 3.12 7.62 31.31; 0.11 4.48 31.45; 1.48 3.61 31.37; 5.31 14.55 30.94; 1.53 7.86 30.99; 4.08 15.59 30.76; 1.79 12.08 30.83; 2.81 14.58 30.62; 1.33 9.45 30.59; 4.20 5.78 30.00; 1.48 2.94 29.86; 1.05 6.95 29.75; 4.59 12.20 29.58; 4.30 0.74 29.41; 1.30 13.63 29.04; 3.96 9.92 28.46; 2.72 4.82 28.36; 3.87 7.27 28.13; 1.51 3.73 28.43; 4.15 11.52 28.19; 0.14 4.58 28.14; 4.19 0.24 27.87; -0.12 14.97 27.51; 2.81 12.19 27.56; 4.02 8.70 27.41; 2.72 15.23 27.50; 1.40 6.78 27.39; -0.06 11.86 27.17; 1.85 2.75 27.20; 4.44 1.47 26.87; 5.37 8.68 26.50; 2.75 8.76 26.37; 4.04 3.77 26.26; 1.35 0.84 26.05; 4.04 13.60 25.79; 1.34 10.68 25.58; 2.65 5.67 25.45; 0.06 5.81 25.30; 0.97 12.99 24.92; 3.59 11.59 24.79; 0.06 2.61 24.68; 4.01 7.66 24.45; 2.57 15.06 24.36; 1.40 5.76 24.37; 2.65 2.36 24.38; -0.03 15.27 24.27; 1.22 14.24 23.94; 5.30 9.84 23.74; 1.29 2.92 23.68; 3.93 10.69 23.49; 1.62 7.14 23.58; 2.70 9.64 23.41; 1.41 4.51 23.34; 4.10 0.96 22.87; 1.24 13.77 22.39; 0.95 2.07 22.36; 4.45 7.54 22.21; 4.05 11.61 22.15; 1.28 8.66 21.70; 3.98 5.11 21.22; 2.69 -0.04 21.15; 3.76 2.47 20.99; 1.36 14.70 21.05; 4.10 6.70 20.89; -0.01 15.56 20.82; 4.07 11.15 20.60; 5.31 10.12 20.27; 2.73 7.26 20.20; 3.98 3.85 20.20; 2.72 10.33 20.18; 1.37 1.94 20.12; 5.33 7.02 19.89; 1.69 13.81 19.75; 4.31 12.40 19.62; 5.32 3.80 19.27; 2.73 3.93 19.13; 3.96 14.71 18.98; 1.24 11.79 18.74; 4.04 8.77 18.49; 1.33 5.84 18.32; 2.64 0.84 18.19; 0.01 0.91 18.06; 0.92 8.10 17.64; 3.53 6.82 17.43; -0.11 13.54 17.36; 3.99 2.83 17.18; 2.57 10.13 17.04; 1.37 0.90 17.15; 2.43 13.16 16.95; -0.01 10.42 17.02; 1.19 9.35 16.65; 5.24 5.02 16.44; 1.10 13.87 16.32; 3.87 5.88 16.17; 1.51 2.34 16.44; 2.67 4.78 16.22; 1.34 15.47 16.09; 3.99 11.77 15.52; 1.09 8.87 15.10; 0.62 13.23 14.92; 4.32 2.65 14.84; 3.88 6.71 14.77; 1.20 3.83 14.57; 4.33 0.28 13.65; 2.47 10.84 13.94; 3.38 13.45 13.87; 1.21 9.82 13.77; 3.88 1.89 13.50; -0.04 10.85 13.62; 3.94 6.05 13.26; 5.34 5.23 13.21; 2.28 1.97 13.25; 3.80 14.65 12.90; 2.56 5.23 13.06; 1.32 12.68 12.89; 4.78 2.34 12.24; 1.37 8.89 12.47; 4.10 7.11 12.04; -0.29 14.33 12.02; 2.51 14.88 11.94; 1.15 6.82 11.96; 0.90 0.69 11.93; 0.26 11.77 6.08; 1.18 10.20 7.64; 0.27 11.78 9.21; 0.28 8.64 6.06; 1.19 7.05 7.59; 0.27 8.61 9.19; 2.98 10.21 6.06; 3.89 8.63 7.62; 2.99 10.19 9.21; 0.29 5.47 6.02; 1.22 3.89 7.57; 0.29 5.45 9.14; 3.00 7.06 6.03; 3.90 5.46 7.59; 3.00 7.03 9.16; 0.32 2.31 6.01; 1.24 0.74 7.57; 0.32 2.32 9.13; 3.02 3.90 6.00; 3.93 2.32 7.57; 3.02 3.88 9.15; 0.25 14.92 6.04; 1.16 13.35 7.62; 0.25 14.95 9.14; 3.05 0.72 6.02; 3.85 14.94 7.60; 3.04 0.75 9.15; 2.97 13.34 6.06; 3.88 11.78 7.64; 2.97 13.36 9.19"}, "run_times": ["structure search with the learned potential PET-MAD and D3 (192 atoms): 684 s on 16 vCPUs (AMD EPYC).", "r²SCAN+rVV10 relaxation of the stack in our DFT code (162 atoms): 1,255 s on 32 vCPUs (AMD EPYC).", "r²SCAN+rVV10 gating of the stack with frozen ions in our DFT code, 2 runs (162 atoms): 913 to 975 s each on 32 vCPUs (AMD EPYC).", "r²SCAN+rVV10 dielectric response of the bulk crystal in our DFT code (44 atoms): 197 s on 32 vCPUs (AMD EPYC)."]}